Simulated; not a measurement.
{"formula": "Mg6Pd2Ga", "space_group": "Immm", "property": "electric field gradients and quadrupole couplings", "method": {"name": "r²SCAN", "program": "our DFT code", "known_error": "In our tests on 74 crystals, 83 quadrupole couplings of various elements lay typically 10% from the measured ones, and within 25% four times in five, though small ones can be far off."}, "notes": ["The gradients are for atoms at rest. Vzz is the tensor's principal value of largest size. A coupling is the size of eQVzz/h, for the isotope's tabulated quadrupole moment Q (Stone, IAEA, INDC(NDS)-0833, 2021). A site's number counts its element's sites in the structure's order."], "caution": "Some of these results are doubtful; see the notes after them.", "values": {"sites": {"Mg1": {"Vzz_1e21_V_per_m2": -0.44, "asymmetry": 0.55, "isotope": "25Mg", "quadrupole_coupling_size_MHz": 2.13, "highest_NQR_line_MHz": 0.605}, "Mg2": {"Vzz_1e21_V_per_m2": 1.6, "asymmetry": 0.11, "isotope": "25Mg", "quadrupole_coupling_size_MHz": 7.72, "highest_NQR_line_MHz": 2.31}, "Mg3": {"Vzz_1e21_V_per_m2": -1.99, "asymmetry": 0.09, "isotope": "25Mg", "quadrupole_coupling_size_MHz": 9.55, "highest_NQR_line_MHz": 2.86}, "Pd1": {"Vzz_1e21_V_per_m2": 5.32, "asymmetry": 0.57, "isotope": "105Pd", "quadrupole_coupling_size_MHz": 84.9, "highest_NQR_line_MHz": 24.1}, "Pd2": {"Vzz_1e21_V_per_m2": -1.99, "asymmetry": 0.71, "isotope": "105Pd", "quadrupole_coupling_size_MHz": 31.8, "highest_NQR_line_MHz": 8.82}, "Ga1": {"Vzz_1e21_V_per_m2": -8.49, "asymmetry": 0.96, "Vzz_axis": "along a (towards a neighbouring Pd)", "isotope": "69Ga", "quadrupole_coupling_size_MHz": 35.1, "highest_NQR_line_MHz": 20.1}, "Ga2": {"Vzz_1e21_V_per_m2": 2.47, "asymmetry": 0.75, "Vzz_axis": "along a", "isotope": "69Ga", "quadrupole_coupling_size_MHz": 10.2, "highest_NQR_line_MHz": 5.56}}}, "structure": {"cell": {"a": 8.319, "b": 8.706, "c": 9.599}, "sites": [["Mg", "8l", 0, 0.1998, 0.1592], ["Mg", "8m", 0.3049, 0, 0.2492], ["Mg", "8n", 0.3156, 0.2933, 0], ["Pd", "4e", 0.1813, 0, 0], ["Pd", "4i", 0, 0, 0.3575], ["Ga", "2b", 0, 0.5, 0.5], ["Ga", "2d", 0.5, 0, 0.5]], "relaxed_in": "r²SCAN", "starting_structure": "a calculated one from the Alexandria database"}, "ground_state": {"method": "r²SCAN", "program": "our DFT code", "energy_above_hull_meV_per_atom": 39, "magnetic_order": "none"}, "notes_on_the_results": {"notes": ["By Löwdin's projections, Ga1's p orbital along the axis of Vzz holds 1.16 electrons, and the two across it 1.13 each on average; Ga2's p orbital along the axis of Vzz holds 1.18 electrons, and the two across it 1.28 each on average. These counts move charge from anions to cations, so they compare only between sites with like neighbours, and to about 0.03 electron. In our tests an imbalance of under 0.2 electron followed the gradient poorly.", "The gradient at Pd1 and Pd2 is what is left of large parts that cancel. In our repeats of gradients over 0.3 × 10²¹ V/m² that passed our other checks, our DFT code's and VASP's sizes differed by over a quarter at 3 of 36 sites of Pd and 12 of 55 of Pt.", "At Mg1, Mg2, Mg3, Pd1 and Pd2, a coarser mesh of k-points may change the gradient by up to a quarter, or by 0.04 × 10²¹ V/m² where it is small.", "Where the asymmetry is near 1, Vzz's sign and axis say little."]}, "run_times": {"this_property": ["Our DFT code, r²SCAN single point with electric field gradients, 2 runs (18 atoms): 11 s (256 k-points) and 23 s (576 k-points) on 16 vCPUs (AMD EPYC).", "Our DFT code, r²SCAN single point (18 atoms, 256 k-points): 17 s on 16 vCPUs (AMD EPYC).", "Together these used 14 vCPU-minutes."]}}